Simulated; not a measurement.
{"formula": "Rb2BO2(OH)", "space_group": "Pnma", "property": "relaxed structure and formation energy", "method": {"name": "r²SCAN", "program": "dft", "known_error": "On oxides and halides in our tests, it missed measured formation enthalpies by 0.07 eV per atom and volumes by 1% on average. Its competing phases and elements may have used any of our builds. Put on one zero, their energies agreed within 0.13 meV per atom in nine of ten, but about one magnetic run in fifty ended in another state."}, "notes": ["A learned potential took the relaxation's first steps, and DFT finished it. No distortion of lower symmetry was looked for, except any that an order of spins or orbitals brings, so the crystal may be unstable against one.", "The hull is built from a list of measured and predicted phases of these elements, in the same method. Most of those were relaxed by a learned potential and then loosely by DFT, which in a few left the potential's cell as it was.", "A label such as Rb1 counts that element's sites, in the structure's order.", "The formation energy is relative to bcc Rb, H₂ molecules, α-rhombohedral B and O₂ molecules.", "Our list of phases has no other structure of this formula, so none was compared.", "The gap in r²SCAN is typically 20 to 30% too narrow, by our tests."], "structure": {"cell": {"a": 9.387, "b": 4.394, "c": 10.964}, "sites": [["Rb", "4c", 0.0658, 0.25, 0.1167], ["Rb", "4c", 0.166, 0.25, 0.4408], ["H", "4c", 0.4334, 0.25, 0.7702], ["B", "4c", 0.1529, 0.25, 0.7538], ["O", "4c", 0.0227, 0.25, 0.68], ["O", "4c", 0.1394, 0.25, 0.8765], ["O", "4c", 0.276, 0.25, 0.6895]], "relaxed_in": "r²SCAN", "before_relaxation": {"source": "a guess, made by putting other elements into another crystal's structure, and relaxing or resizing it with learned potentials", "space_group": "Pnma", "cell": {"a": 9.357, "b": 4.383, "c": 11.008}, "sites": [["Rb", "4c", 0.0663, 0.25, 0.1177], ["Rb", "4c", 0.1661, 0.25, 0.4432], ["H", "4c", 0.4302, 0.25, 0.7698], ["B", "4c", 0.1509, 0.25, 0.7549], ["O", "4c", 0.0207, 0.25, 0.681], ["O", "4c", 0.1372, 0.25, 0.8771], ["O", "4c", 0.2751, 0.25, 0.6916]]}}, "values": {"formation_energy_eV_per_atom": -2.005, "energy_above_hull_meV_per_atom": 0, "cohesive_energy_eV_per_atom": 4.65, "band_gap_eV": 3.84, "gap_is_direct": true, "least_direct_gap_eV": 3.84, "density_g_per_cm3": 3.39, "volume_Å3_per_atom": 16.15, "magnetic_order": "none", "dimensions_of_bonding": 3, "is_polar": false, "nearest_neighbours_Å": {"H–O": 1.0, "B–O": 1.35, "Rb–O": 2.72}, "neighbours": {"Rb1": "7 O at 2.72 to 3.24 Å", "Rb2": "6 O at 2.91 to 3.12 Å [2 more O at 3.57 Å]", "H": "1 O at 1.00 Å, facing 1 O at 1.72 Å (O–H···O 178°)", "B": "3 O (2 at 1.35 and 1 at 1.47 Å)", "O1": "1 H at 1.00 Å, 1 B at 1.47 Å and 5 Rb (1 at 2.95, 2 at 3.12 and 2 at 3.24 Å)", "O2": "1 B at 1.35 Å and 5 Rb (1 at 2.72, 2 at 2.92 and 2 at 2.94 Å)", "O3": "1 B at 1.35 Å and 3 Rb (2 at 2.77 and 1 at 2.91 Å)"}, "shortest_distances_of_other_pairs_Å": {"Rb–B": 3.33, "Rb–Rb": 3.59}, "lowest_mixture_of_other_formulas": [{"formula": "RbBO2", "space_group": "R-3c", "share_of_atoms": 0.571, "formation_energy_eV_per_atom": -2.44, "structure_is_from": "the Materials Project"}, {"formula": "RbOH", "space_group": "Cmc2_1", "share_of_atoms": 0.429, "formation_energy_eV_per_atom": -1.408, "structure_is_from": "the Materials Project"}], "energy_above_that_mixture_meV_per_atom": -7}, "notes_on_the_results": {"notes": ["The relaxed crystal is itself among the listed phases, one built by analogy with a form of Na₂HBO₃.", "No moments survive from a start with parallel spins.", "The band gap is direct, at Γ."]}, "run_times": {"relaxation_and_ground_state": ["The learned potential PET-MAD, first guess at the structure, which DFT may not use (28 atoms): 15 s on 4 vCPUs (Intel Xeon).", "r²SCAN single point (28 atoms, 24 k-points, spin-polarised): 24 s on 4 vCPUs (AMD EPYC).", "r²SCAN single point (28 atoms, 84 k-points): 11 s on 16 vCPUs (AMD EPYC).", "r²SCAN relaxation (28 atoms, 24 k-points, 6 steps): 9 s on 16 vCPUs (AMD EPYC).", "r²SCAN single point with band energies (28 atoms, 24 k-points, bands at 62 k-points): 10 s on 16 vCPUs (AMD EPYC).", "r²SCAN single point with band energies (28 atoms, 24 k-points, bands at 4 k-points): 11 s on 4 vCPUs (AMD EPYC).", "Together these used 11 vCPU-minutes."]}}